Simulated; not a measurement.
{"material": "amorphous In₄₀Zn₄₀Ga₁₀Sn₁₀ oxide", "nominal_atomic_percent": {"Ga": 4.26, "In": 17.02, "O": 57.45, "Sn": 4.26, "Zn": 17.02}, "how_its_cells_were_made": "The learned potential PET-MAD-S 1.6 cooled 6 melts of about 101 atoms (starting temperature 2800 to 3200 K) at 61 to 71 K/ps, with its pressure corrected to DFT's, to 45% of their starting temperature, and then to 300 K in a few ps. VASP, in r²SCAN+rVV10 without spin, then relaxed each glass's atoms and volume at 0 K. Springs kept the hot anions from pairing. So fast a quench leaves more disorder than a real glass has, and the composition may really crystallise or unmix.", "cell": "Number 1 of 6. One cell's values scatter about the glass's.", "atoms_in_the_cell": {"Ga": 5, "In": 17, "O": 58, "Sn": 4, "Zn": 17}, "structure": {"method": "A learned potential's quench, last relaxed in r²SCAN+rVV10 by our DFT code.", "cubic_cell_side_angstrom": 10.854, "positions_angstrom": {"Ga": [[1.7, 1.6, 8.5], [3.83, 4.77, 4.99], [1.39, 4.21, 6.62], [2.87, 8.17, 10.76], [5.27, 1.74, 1.38]], "In": [[6.33, 10.17, 3.91], [10.09, 1.67, 2.08], [1.01, 1.08, 5.6], [8.63, 9.56, 1.64], [3.1, 1.22, 3.25], [2.27, 3.78, 0.22], [10.35, 6.54, 1.34], [5.37, 6.15, 10.61], [3.26, 6.72, 7.59], [7.48, 1.34, 9.99], [4.42, 1.86, 6.14], [9.42, 4.85, 4.42], [7.29, 2.28, 3.99], [3.35, 9.12, 5.5], [6.47, 4.6, 7.14], [6.1, 7.07, 3.16], [5.24, 9.04, 9.15]], "O": [[7.81, 3.56, 5.61], [1.39, 7.77, 1.4], [3.92, 7.17, 9.49], [9.35, 6.96, 8.81], [4.46, 5.3, 6.62], [7.16, 6.49, 6.5], [9.23, 2.01, 0.02], [9.56, 8.23, 0.24], [10.01, 6.66, 5.54], [5.46, 2.75, 7.62], [7.94, 9.35, 5.27], [6.69, 7.73, 9.97], [5.22, 8.54, 4.63], [6.37, 0.89, 5.4], [6.26, 3.07, 2.27], [2.04, 5.17, 5.12], [0.68, 5.29, 10.69], [2.68, 4.69, 2.21], [4.52, 8.54, 7.21], [6.93, 8.82, 2.46], [5.17, 0.59, 2.78], [1.13, 2.01, 3.7], [6.17, 5.69, 1.6], [9.99, 9.85, 8.77], [4.25, 4.38, 0.07], [2.86, 2.61, 9.43], [8.2, 1.41, 8.08], [9.71, 1.18, 5.88], [10.57, 10.52, 1.52], [6.33, 4.86, 9.25], [7.97, 6.13, 3.57], [2.43, 10.37, 2.18], [4.24, 3.06, 4.42], [1.35, 8.22, 9.6], [3.75, 9.79, 10.37], [10.61, 3.82, 5.88], [8.39, 0.51, 3.1], [7.81, 10.26, 10.65], [8.94, 3.29, 3.0], [4.37, 5.97, 3.69], [1.55, 5.51, 7.89], [2.13, 7.98, 3.96], [8.67, 4.46, 7.96], [0.41, 10.15, 4.58], [7.03, 9.48, 7.98], [2.26, 2.58, 6.67], [9.96, 8.27, 2.92], [0.58, 3.0, 1.24], [3.31, 0.32, 5.17], [1.64, 0.12, 7.37], [0.14, 5.54, 3.07], [1.88, 8.08, 6.64], [5.58, 1.65, 10.46], [3.99, 7.38, 1.24], [3.41, 2.03, 1.33], [10.83, 2.47, 8.42], [8.9, 5.15, 0.5], [1.15, 0.47, 10.06]], "Sn": [[8.4, 8.7, 9.41], [2.73, 6.64, 2.58], [0.87, 9.32, 2.81], [9.28, 2.79, 7.04]], "Zn": [[0.43, 6.47, 9.18], [0.97, 9.31, 7.96], [10.14, 0.9, 9.41], [8.8, 7.75, 4.43], [8.98, 6.27, 7.07], [8.14, 5.45, 9.62], [7.59, 0.08, 6.79], [10.2, 3.76, 10.74], [1.01, 6.91, 5.29], [6.33, 8.17, 6.39], [0.23, 9.57, 10.58], [4.71, 4.38, 2.08], [2.71, 0.4, 0.35], [9.38, 10.54, 4.68], [4.77, 3.21, 9.39], [7.73, 4.57, 1.93], [1.09, 3.85, 3.07]]}}, "density": {"method": "The volume that VASP's r²SCAN+rVV10 gave after the learned potential's quench.", "known_error": "It was 4% from the measured density (root mean square) in 45 oxide glasses and dense films.", "g_per_cm3": 6.25}, "thermal_conductivity": {"method": "Calculated by the harmonic theory of Allen and Feldman, in r²SCAN+rVV10 without spin, by our plane-wave PAW DFT code. That relaxed the cell's atoms again at its volume, to 0.003 eV/Å, and found its force constants by perturbation theory, at 500 eV and Γ. They were interpolated to 4×4×4 wavevectors, with the long-ranged forces of the Born charges. A mode's diffusivity sums its couplings to the others by the heat flux, and we gave that sum's delta function a Gaussian's standard deviation of 0.95 meV, which is four spacings of the lower half of the modes. The modes have Bose–Einstein statistics, and the structure is frozen at every temperature. Anharmonicity, the long free paths of sound waves, any electrons' heat and a film's interfaces are left out.", "known_error": "It usually reads low, and it failed its check on films. For about 55 bulk oxide glasses at room temperature, it gave a median 0.8 of the measured value, and 0.65 to 1.1 for eight in ten. About a quarter of those were measured as diffusivities, which we multiplied by our own heat capacities. For 19 oxide and nitride films the median was 0.8 too, but that range was 0.5 to 1.6, and it predicted the changes between one laboratory's films no better than assuming none. In–Zn and In–Ga–Zn oxides read 0.45 to 0.75, and no oxide of Hf or Zr could be checked. Other temperatures are nearly unchecked, and the cold values can be much lower still, as Si₃N₄'s was at 100 K.", "at_300_k_w_per_m_k": 0.783, "along_x_y_and_z_at_300_k_w_per_m_k": [0.796, 0.77, 0.781], "by_temperature_w_per_m_k": {"100 K": 0.453, "150 K": 0.589, "200 K": 0.679, "250 K": 0.741, "300 K": 0.783, "400 K": 0.833, "500 K": 0.86, "600 K": 0.876}}, "dielectric_response": {"method": "Perturbation theory in r²SCAN+rVV10 by our DFT code, on a shifted 2×2×2 mesh, with the ions' part from the harmonic modes at Γ. One soft mode can dominate that part in a cell.", "known_error": "These weren't themselves checked against measurements. In 356 oxide cells both constants were a median 2% above those of a method in VASP, whose static constant erred by about 25% against measured oxides. That one was 1.6 to 1.8 times too high for five of nine films with much La or Zr, and only 0.4 to 0.6 of the four highest measured constants, those of Nb₂O₅, SrTa₂O₆, LaLuO₃ and a bismuth borate.", "electronic_dielectric_constant": 4.32, "static_dielectric_constant": 15.7, "mean_born_charges_e": {"Ga": 2.87, "In": 3.24, "O": -2.11, "Sn": 3.96, "Zn": 2.16}}, "run_times": ["r²SCAN+rVV10 relaxation, perturbation theory with a field and Allen–Feldman sums in our DFT code (101 atoms): 776 s on 16 vCPUs (AMD EPYC)."]}